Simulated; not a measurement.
{"formula": "MgIn2Se4", "space_group": "P-42m", "property": "relaxed structure and formation energy", "method": {"name": "r²SCAN+rVV10", "program": "dft"}, "notes": ["A learned potential took the relaxation's first steps, and DFT finished it. No distortion of lower symmetry was looked for, except any that an order of spins or orbitals brings, so the crystal may be unstable against one.", "The hull is built from a list of measured and predicted phases of these elements, in the same method. Most of those were relaxed by a learned potential and then loosely by DFT, which in a few left the potential's cell as it was.", "The formation energy is relative to hcp Mg, fcc In and trigonal Se.", "The gap in r²SCAN+rVV10 is typically 20 to 30% too narrow, by our tests."], "structure": {"cell": {"a": 5.782, "c": 5.879}, "sites": [["Mg", "1a", 0, 0, 0], ["In", "2f", 0.5, 0, 0.5], ["Se", "4n", 0.2686, 0.2686, 0.2279]], "relaxed_in": "r²SCAN+rVV10", "before_relaxation": {"source": "a calculated one from the Alexandria database", "space_group": "P-42m", "cell": {"a": 5.87, "c": 5.976}, "sites": [["Mg", "1a", 0, 0, 0], ["In", "2f", 0.5, 0, 0.5], ["Se", "4n", 0.2676, 0.2676, 0.2287]]}}, "values": {"formation_energy_eV_per_atom": -0.905, "energy_above_hull_meV_per_atom": 13, "cohesive_energy_eV_per_atom": 3.46, "band_gap_eV": 1.59, "gap_is_direct": true, "least_direct_gap_eV": 1.59, "density_g_per_cm3": 4.81, "volume_Å3_per_atom": 28.08, "magnetic_order": "none", "dimensions_of_bonding": 3, "is_polar": false, "nearest_neighbours_Å": {"Mg–Se": 2.57, "In–Se": 2.6}, "neighbours": {"Mg": "4 Se at 2.57 Å [MgSe₄ tetrahedron, angles 106 to 117°]", "In": "4 Se at 2.60 Å [InSe₄ tetrahedron, angles 104 to 118°]", "Se": "1 Mg at 2.57 Å and 2 In at 2.60 Å"}, "lowest_mixture_of_other_formulas": [{"formula": "Mg2In2Se5", "space_group": "P-3m1", "share_of_atoms": 0.643, "formation_energy_eV_per_atom": -1.03, "structure_is_by_analogy": true}, {"formula": "In2Se3", "space_group": "I4_1/amd", "share_of_atoms": 0.357, "formation_energy_eV_per_atom": -0.674, "structure_is_by_analogy": true}], "energy_above_that_mixture_meV_per_atom": -2}, "notes_on_the_results": {"notes": ["Through its 4 Se, Mg shares corners with 8 In. Through its 4 Se, In shares corners with 4 Mg and 4 In (In–Se–In 104°).", "The crystal lies 13 meV per atom above another structure of this formula, one from the Materials Project in space group P-1. That structure has a formation energy of −0.918 eV per atom and 27.3 Å³ per atom, and is listed with 28 atoms in its primitive cell. On its own mesh of k-points, that structure's gap is 1.4 eV in r²SCAN+rVV10.", "No moments survive from a start with parallel spins.", "The band gap is direct, at Γ."], "on_the_method": {"known_error": "On compounds with a large volume per atom in our tests, it missed measured formation enthalpies by 0.06 eV per atom and volumes by 1.7% on average. Its competing phases and elements may have used any of our builds. Put on one zero, their energies agreed within 0.13 meV per atom in nine of ten, but about one magnetic run in fifty ended in another state."}}, "run_times": {"relaxation_and_ground_state": ["The learned potential PET-MAD, first guess at the structure, which DFT may not use (7 atoms): 16 s on 4 vCPUs (AMD EPYC).", "r²SCAN+rVV10 single point, 2 runs (7 atoms): 12 s (48 k-points, spin-polarised) and 13 s (200 k-points) on 4 vCPUs (AMD EPYC).", "r²SCAN+rVV10 relaxation (7 atoms, 48 k-points, 6 steps): 17 s on 4 vCPUs (AMD EPYC).", "r²SCAN+rVV10 single point with band energies, 4 runs (7 atoms, 48 k-points): from 8 s (bands at 7 k-points) to 14 s (bands at 54 k-points) on 4 vCPUs (AMD EPYC), summing to 39 s.", "Together these used 6.5 vCPU-minutes."]}}